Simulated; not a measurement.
{"material": "amorphous Sb₃₃Ge₃₁S₃₆", "nominal_atomic_percent": {"Ge": 31.0, "S": 36.0, "Sb": 33.0}, "how_its_cells_were_made": "A learned potential (a NEP) cooled 6 melts of about 100 atoms (starting temperature 1200 K) at 0.7 K/ps, under 0.3 GPa, and another, PET-MAD, annealed them. VASP, in r²SCAN+rVV10 without spin, then relaxed each glass's atoms and volume at 0 K. The melts were cooled under a load, which was chosen to bring six trial glasses near their measured densities. So fast a quench leaves more disorder than a real glass has, and the composition may really crystallise or unmix.", "cell": "Number 2 of 6. One cell's values scatter about the glass's.", "atoms_in_the_cell": {"Ge": 32, "S": 37, "Sb": 34}, "structure": {"method": "A learned potential's quench, last relaxed in r²SCAN+rVV10 by our DFT code.", "cubic_cell_side_angstrom": 14.087, "positions_angstrom": {"Ge": [[13.77, 4.59, 0.13], [10.08, 10.9, 13.1], [12.03, 1.93, 9.98], [10.69, 13.03, 10.61], [14.06, 10.81, 3.48], [8.66, 3.49, 13.81], [11.1, 6.51, 1.97], [3.18, 10.95, 6.09], [2.39, 11.45, 3.76], [0.99, 13.99, 10.99], [13.71, 1.28, 1.6], [13.96, 10.5, 11.01], [11.61, 3.86, 11.53], [3.03, 12.95, 7.61], [9.95, 5.32, 10.47], [13.0, 9.19, 0.35], [7.21, 7.94, 8.26], [0.66, 8.03, 5.85], [7.1, 9.73, 11.69], [10.3, 7.81, 10.97], [13.61, 13.89, 7.55], [8.45, 2.56, 4.83], [10.26, 0.24, 7.15], [7.42, 13.37, 13.61], [13.97, 7.57, 8.11], [9.0, 12.95, 4.38], [6.6, 6.12, 12.17], [11.96, 11.92, 2.48], [5.03, 6.54, 10.18], [4.9, 2.12, 13.31], [1.33, 1.24, 4.81], [5.09, 14.07, 10.84]], "S": [[12.62, 0.18, 11.28], [0.98, 13.6, 1.34], [4.3, 12.37, 9.4], [4.48, 3.81, 12.01], [5.61, 9.07, 13.41], [6.7, 12.67, 11.48], [14.0, 8.73, 12.54], [11.8, 12.76, 7.99], [12.25, 11.31, 0.29], [14.01, 13.56, 5.41], [4.18, 2.39, 1.31], [1.02, 12.7, 8.73], [13.56, 9.94, 5.56], [9.1, 8.9, 9.08], [12.16, 8.6, 8.8], [8.1, 4.43, 11.62], [1.21, 5.99, 0.94], [0.26, 2.47, 13.86], [13.55, 1.93, 8.26], [0.27, 9.0, 2.08], [11.51, 10.91, 11.16], [11.13, 7.9, 0.25], [9.71, 13.19, 12.99], [1.07, 12.05, 12.18], [7.13, 1.61, 13.04], [5.69, 8.76, 9.81], [7.65, 1.95, 2.75], [8.26, 7.73, 12.31], [11.58, 7.63, 3.81], [3.82, 0.25, 12.7], [0.07, 2.52, 3.39], [10.66, 2.54, 13.07], [9.05, 12.39, 6.66], [13.71, 5.34, 8.3], [12.12, 4.54, 1.68], [9.05, 5.68, 2.03], [13.15, 5.34, 12.23]], "Sb": [[3.8, 1.21, 6.38], [9.38, 1.61, 9.36], [5.68, 5.88, 0.62], [3.21, 9.67, 13.8], [7.35, 8.77, 5.73], [5.85, 3.65, 2.58], [2.68, 4.65, 4.65], [9.72, 4.23, 8.06], [11.24, 0.3, 1.61], [10.37, 6.31, 5.6], [7.28, 7.36, 2.54], [3.02, 6.76, 13.44], [9.91, 10.56, 3.64], [8.27, 9.91, 1.39], [3.11, 5.05, 7.48], [3.19, 8.32, 6.82], [3.89, 9.56, 2.54], [6.97, 5.23, 8.56], [5.85, 11.21, 5.82], [0.22, 6.03, 4.17], [10.51, 9.0, 6.9], [2.38, 6.26, 10.65], [1.84, 8.78, 9.5], [10.69, 1.03, 4.45], [6.63, 1.01, 7.12], [2.81, 13.95, 2.94], [5.87, 11.53, 1.66], [12.71, 4.63, 6.15], [5.67, 4.62, 6.16], [2.97, 2.45, 8.8], [5.76, 2.36, 9.66], [6.37, 13.31, 3.92], [4.67, 6.85, 4.6], [6.89, 12.43, 8.18]]}}, "density": {"method": "The volume that VASP's r²SCAN+rVV10 gave after the learned potential's quench.", "known_error": "It was about 4% under the measured density in 32 chalcogenide glasses and films.", "g_per_cm3": 4.54}, "thermal_conductivity": {"method": "Calculated by the harmonic theory of Allen and Feldman, in r²SCAN+rVV10 without spin, by our plane-wave PAW DFT code. That relaxed the cell's atoms again at its volume, to 0.003 eV/Å, and found its force constants by perturbation theory, at 300 eV and Γ. They were interpolated to 4×4×4 wavevectors. The long-ranged forces of the Born charges are left out in this cell, where the filled and empty levels at that k-point, which may be a defect's, lie within 0.5 eV, and the levels there are smeared by 0.05 eV. A mode's diffusivity sums its couplings to the others by the heat flux, and we gave that sum's delta function a Gaussian's standard deviation of 0.44 meV, which is four spacings of the lower half of the modes. The modes have Bose–Einstein statistics, and the structure is frozen at every temperature. Anharmonicity, the long free paths of sound waves, any electrons' heat and a film's interfaces are left out.", "known_error": "It usually reads low, and it failed its check on changes. For about 35 chalcogenide glasses and films at room temperature, it gave a median of about 0.75 of the measured value, and 0.6 to 1.15 for eight in ten. Most bulk selenides read about 0.7, as did Ge₂Sb₂Te₅, the best-measured film, while one laboratory's films and two Te-rich glasses mostly read high. It followed the changes among bulk Ge–Ga–Se glasses, but among like tellurides it did worse than assuming none. Other temperatures are unchecked, and many such glasses soften or crystallise below 600 K.", "cautions": ["Some of these results are doubtful; see the notes after them."], "at_300_k_w_per_m_k": 0.188, "along_x_y_and_z_at_300_k_w_per_m_k": [0.196, 0.178, 0.19], "by_temperature_w_per_m_k": {"100 K": 0.167, "150 K": 0.179, "200 K": 0.184, "250 K": 0.187, "300 K": 0.188, "400 K": 0.19, "500 K": 0.19, "600 K": 0.191}, "notes_on_the_results": {"cautions": ["In this cell, some interpolated modes away from Γ are imaginary, and are left out."]}}, "run_times": ["r²SCAN+rVV10 relaxation, perturbation theory and Allen–Feldman sums in our DFT code (103 atoms): 745 s on 16 vCPUs (AMD EPYC)."]}